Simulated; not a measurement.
{"formula": "MnCo8", "space_group": "I4/mmm", "property": "orbital make-up of the electronic states", "method": {"name": "r²SCAN, with Löwdin's projections of the states", "program": "our DFT code", "known_error": "In our tests on 61 crystals, our DFT code and VASP agreed within 0.05 eV on a centre and 1 point on a share nine times in ten, but another choice of orbitals often changes a share by 10 to 60% of itself, and typically moves a centre by 0.1 eV, or by 0.3 for an early metal's d and 0.7 for a metal's p."}, "notes": ["Our DFT code projects the states on free atoms' orbitals, made orthogonal by Löwdin's method, and our own script averages over energy, so counts and shares are approximate.", "A shell's centre is the mean energy of the middle 80% of its filled states, over all its element's atoms, and its marks are the means around their 10% and 90% points. Its count includes its share of the bonds, so a formally empty shell has one too.", "Energies are from the Fermi level, and states are counted down to −12 eV. A shell may have gaps between its marks, so its centre is a mean and needn't be a level. Weight in a distant band can pull a mark far out, and the centre too.", "Densities of states are of both spins, and are converged to about 5%, except beside narrow peaks and in dips. Those at the Fermi level are averaged over about 0.1 eV, so beside a steep edge they take in its tail.", "The rest of the states lies in shells that aren't named, such as most elements' outer s, or in no orbital, as between the atoms. Most metals' empty p shells aren't projected on, so their neighbours' counts and shares take in part of that weight.", "The remaining notes are on the crystal's structure and ground state.", "r²SCAN puts the magnetic metals Cr, Fe and Co too low in energy beside many of their compounds, so one that has been made can seem unstable, most of all where that element is among its competing phases.", "r²SCAN can give a metal moments that are too large, or that the real one lacks, and can choose the wrong order."], "structure": {"cell": {"a": 7.516, "c": 3.552}, "sites": [["Mn", "2a", 0, 0, 0], ["Co", "8h", 0.3273, 0.3273, 0], ["Co", "8i", 0.34, 0, 0]], "relaxed_in": "r²SCAN", "starting_structure": "a calculated one from the Alexandria database"}, "values": {"filled_shells": {"Mn 3d": {"electrons_per_atom": 5.8, "centre_eV": -2.38, "lower_mark_eV": -4.7, "upper_mark_eV": -1.0}, "Co 3d": {"electrons_per_atom": 7.8, "centre_eV": -2.8, "lower_mark_eV": -4.9, "upper_mark_eV": -0.9}}, "states_at_the_fermi_level_per_eV_per_atom": 0.59, "mean_states_per_eV_per_atom_in_ranges_from_the_fermi_level": {"−1.5 to 0 eV": 1.18, "−0.3 to 0 eV": 0.6, "0 to 0.3 eV": 0.56, "0 to 1.5 eV": 1.0}, "shares_at_the_fermi_level_percent": {"Co 3d": 78, "Mn 3d": 6, "the rest": 17}, "states_at_the_fermi_level_per_eV_per_atom_of_its_element": {"Mn 3d": 0.31, "Co 3d": 0.51}}, "ground_state": {"method": "r²SCAN", "program": "our DFT code", "energy_above_hull_meV_per_atom": 44, "magnetic_order": "ferromagnetic"}, "notes_on_the_results": {"notes": ["Within 1.5 eV of the Fermi level the density of states, per eV and atom and averaged over about 0.1 eV, is highest (2.10) at the lower end of that range. Within 1.5 eV of the Fermi level it is lowest (0.53) at +0.15 eV."]}, "run_times": {"this_property": ["Our DFT code, r²SCAN single point with density of states (9 atoms, 11×11×11 k-mesh, 20×20×20 k-mesh for the density of states, spin-polarised): 74 s on 16 vCPUs (AMD EPYC)."]}}